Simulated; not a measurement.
{"capacitor": "A film of polar (Pca2₁) ZrO₂ (001), 8 cation planes thick, at the polar bulk's lattice, between Ti-ended TiN(111) electrodes, with 1 O added for each outermost cation at the top face", "model": "It's a periodic stack at 0 K, which starts as one domain with abrupt, coherent interfaces, though the search may move their outermost anions. One slab of the electrode joins the film's top to the next image's bottom, which shorts the capacitor. The cell's area is 80.0 Å², each plane has 6 of the film's cations, and the electrodes are strained onto it. Unless a change is named, the film starts stoichiometric, with each face ending in half of a plane of O, one for each outermost cation. Polarisation is counted from the cubic fluorite's, with every O kept between its two planes of cations.", "method": "Plane-wave PAW DFT in VASP 6.6.1 at 520 eV, with 2 irreducible k-points, Gaussian smearing of 0.15 eV and no spin. For each face the learned potential PET-MAD proposed structures, from a basin-hopping search of the registry and the outermost atoms' places, at one orientation of the electrode. Where it found several low ones, they were ranked by three DFT steps each, in a film of 6 cation planes whose middle was held as in the bulk. The whole stack's atoms and its third cell vector were then relaxed in r²SCAN+rVV10, with PET-MAD proposing the steps. Every other method is a single point on that structure. A barrier is the distance from the Fermi level to the film's band edge, extrapolated to its outermost cations along the straight line of the electrostatic potential at its middle's atoms, whose slope is the field. In a polar (001) fluorite that line is fitted with a tail from each face, which falls to 31% a plane, so its field is the one that the middle would have without the faces' distortions. r²SCAN+rVV10's edges are those of a crystal that repeats the film's middle, on a Γ-centred mesh and without spin–orbit coupling. Each other method's edges are those, moved by its difference from r²SCAN+rVV10 in the bulk. r²SCAN+rVV10, PBEsol, LDA and RPBE, whose gaps are too small, are each self-consistent in the whole stack, as is TASK, whose gap is wider. The values with HSE06's edges keep r²SCAN+rVV10's potential and Fermi level in the stack. The polarisation is the Berry phase of the crystal that repeats the middle, and the displacement field adds the electrons' response to the film's field, by PBEsol's optical permittivity. A layer's offset is null where it lacks a fifth or more of the bulk's anions. A contact is a pair within 1.2 times the sum of its covalent radii, and isn't a bond where anions lie between two metals.", "known_errors": "These ideal interfaces miss our marks against measured ones, which are rough, oxidised and full of defects. Our 52 barriers with HSE06's edges are a mean of 0.6 eV (28%) off, counting three that we couldn't calculate as wholly wrong, and their changes between electrodes 0.47 eV (94%), with 71% of signs right. In GaN the Fermi level always came out too near the valence band, by up to 1.2 eV. In our own tests, HSE06 in the whole stack differed from its edges alone by a mean of 0.15 eV, and by up to 0.7 (25%). An electrode twice as thick moved two stacks' barriers by up to 0.07 eV (3%), and Quantum ESPRESSO matched VASP's PBEsol barriers to a mean of 0.01 eV (under 1%). The barriers' changes on switching also miss our mark. Eight are a mean of 0.7 eV (130%) from measured ones, which is worse than guessing no change. SrRuO₃'s screening length on BaTiO₃ is 2.1 and 3.4 times two measured ones. An electrode twice as thick moved two stacks' changes by 0.05 eV (14 and 10%). The four built-in voltages that we checked against measurements were a mean of 1.3 V (about 190%) off, and two had the wrong sign. These energies have no measured values to be checked against. Faces of nearly the same energy can have very different barriers, and the search can miss a lower one. Between HfO₂, Hf₀.₅Zr₀.₅O₂ and ZrO₂ on one electrode, beyond the usual shift between those films, 30% of the barriers differed by over 0.25 eV (14% of their mean), and the worst by 2.5 eV, which can reverse the change on switching. So such a difference may come from the face that was found, and not from the film or electrode.", "numerical_checks": {"polarised_upwards": "The relaxation took 19 DFT points, and left a largest force of 0.025 eV/Å. With the faces' tails fitted, r²SCAN+rVV10's voltage across the film, as the top's barrier less the bottom's, is 0.20 V, where a plain line gives -0.06. A single point with spin ended with moments of up to 0.32 µB, on Ti, and an energy 0.125 eV a cell lower. A finer k-mesh moves PBEsol's barriers by up to 0.004 eV (0.1% of its gap), and the voltage across the film from 0.205 to 0.210 V (by 3%). Spin moves r²SCAN+rVV10's barriers by up to 0.002 eV (0.1% of its gap), and the voltage across the film from 0.198 to 0.197 V (by 1%).", "polarised_downwards": "The relaxation took 27 DFT points, and left a largest force of 0.033 eV/Å. With the faces' tails fitted, r²SCAN+rVV10's voltage across the film, as the top's barrier less the bottom's, is 0.75 V, where a plain line gives 0.81. A single point with spin ended with no moment over 0.05 µB. A finer k-mesh moves PBEsol's barriers by up to 0.005 eV (0.1% of its gap), and the voltage across the film from 0.621 to 0.617 V (by 1%)."}, "doubts": ["Some of these results are doubtful; see the notes after them."], "the_film's_bulk": {"lattice": "stress-free", "atoms_in_its_cell": 12, "that_cell's_r²SCAN+rVV10_edges_A": [5.269, 5.059, 5.081], "angles_deg": [90.0, 90.0, 90.0], "gaps_eV": {"r²SCAN+rVV10": 4.39, "PBEsol": 3.83, "LDA": 3.79, "RPBE": 3.93, "TASK": 5.1, "HSE06": 5.53}, "the_polar_phase's_r²SCAN+rVV10_polarisation_across_the_film_uC_per_cm2": 54.3, "its_PBEsol_optical_permittivity": 5.43}, "the_electrodes": {"crystal": "rock-salt TiN", "face": "Ti-ended TiN(111)", "r²SCAN+rVV10_bulk_a_b_c_A": [4.222, 4.222, 4.222], "principal_strains_to_fit_the_film_percent": [1.9, 1.7], "atomic_planes": 7, "atoms_in_its_first_plane": {"Ti": 10}}, "on_switching": {"about": "Each polarity has its own lowest interfaces, so these include any change in their bonding or registry, which a real electrode may not follow. The effective screening length is ε₀ times the barrier's change over the displacement field's, and is negative where that bonding outweighs the imperfect screening.", "the_bottom_electrode": {"electron_barrier_with_the_polarisation_pointing_away_less_towards_it_eV": {"r²SCAN+rVV10": 0.41, "PBEsol": 0.3, "LDA": 0.3, "RPBE": 0.32, "TASK": 0.52, "the_methods_agree_in_sign": "yes", "PBEsol_on_a_finer_k-mesh": 0.3, "r²SCAN+rVV10_with_spin": 0.41}, "r²SCAN+rVV10_effective_screening_length_A": 0.037}, "the_top_electrode": {"electron_barrier_with_the_polarisation_pointing_away_less_towards_it_eV": {"r²SCAN+rVV10": 0.14, "PBEsol": 0.11, "LDA": 0.12, "RPBE": 0.12, "TASK": 0.18, "the_methods_agree_in_sign": "yes", "PBEsol_on_a_finer_k-mesh": 0.11, "r²SCAN+rVV10_with_spin": 0.14}, "r²SCAN+rVV10_effective_screening_length_A": 0.013}, "built-in_voltage_as_the_top's_electron_barrier_less_the_bottom's_interpolated_to_no_displacement_field_V": {"r²SCAN+rVV10": 0.52, "PBEsol": 0.44, "LDA": 0.45, "RPBE": 0.47, "TASK": 0.64, "the_methods_agree_in_sign": "yes"}, "mean_of_the_two_electron_barriers_upwards_less_downwards_eV": {"r²SCAN+rVV10": 0.13, "PBEsol": 0.09, "LDA": 0.09, "RPBE": 0.1, "TASK": 0.17, "the_methods_agree_in_sign": "yes"}, "energy_polarised_upwards_less_downwards_J_per_m2": {"r²SCAN+rVV10": -0.31, "PBEsol": -0.3, "LDA": -0.34, "RPBE": -0.24, "the_methods_agree_in_sign": "yes", "PBEsol_on_a_finer_k-mesh": -0.3, "r²SCAN+rVV10_with_spin": -0.33}, "r²SCAN+rVV10_voltage_on_the_top_electrode_that_would_make_both_equally_stable_to_first_order_V": 0.31}, "what_the_change_does": {"about": "These are against the same capacitor with no change. The changed face was searched afresh, so they include any change in its reconstruction or registry, which can outweigh a small change's own effect. The O comes from O₂ at 0 K, with no zero-point energy or correction of the molecule's binding.", "without_the_change": "It stays polar, with 85% of the bulk's polarisation across its middle.", "polarised_upwards": {"outcome": "It stays polar, with 104% of the bulk's polarisation across its middle.", "shift_of_the_top's_electron_barrier_eV": {"r²SCAN+rVV10": 0.91, "PBEsol": 0.75, "LDA": 0.74, "RPBE": 0.82, "TASK": 1.22, "the_methods_agree_in_sign": "yes"}, "energy_of_the_change_eV_for_each_atom_added": {"r²SCAN+rVV10": -5.56, "PBEsol": -5.13, "LDA": -5.6, "RPBE": -4.61, "the_methods_agree_in_sign": "yes", "PBEsol_on_a_finer_k-mesh": -5.13, "r²SCAN+rVV10_with_spin": -5.57}}, "polarised_downwards": {"outcome": "It stays polar, with 82% of the bulk's polarisation across its middle.", "shift_of_the_top's_electron_barrier_eV": {"r²SCAN+rVV10": 0.48, "PBEsol": 0.42, "LDA": 0.44, "RPBE": 0.44, "TASK": 0.59, "the_methods_agree_in_sign": "yes"}, "energy_of_the_change_eV_for_each_atom_added": {"r²SCAN+rVV10": -5.31, "PBEsol": -4.88, "LDA": -5.32, "RPBE": -4.41, "the_methods_agree_in_sign": "yes", "PBEsol_on_a_finer_k-mesh": -4.88, "r²SCAN+rVV10_with_spin": -5.29}}}, "polarised_upwards": {"outcome": "It stays polar, with 104% of the bulk's polarisation across its middle.", "between_the_outermost_cation_planes_A": 17.52, "barriers_at_the_bottom_and_top_eV": {"HSE06's edges on r²SCAN+rVV10's line-up": {"for_electrons": [1.38, 1.58], "for_holes": [4.21, 4.02]}, "r²SCAN+rVV10": {"for_electrons": [0.97, 1.17], "for_holes": [3.49, 3.29]}, "PBEsol": {"for_electrons": [0.81, 1.01], "for_holes": [3.08, 2.88]}, "LDA": {"for_electrons": [0.78, 1.0], "for_holes": [3.07, 2.85]}, "RPBE": {"for_electrons": [0.83, 1.05], "for_holes": [3.16, 2.95]}, "TASK": {"for_electrons": [1.16, 1.4], "for_holes": [4.0, 3.76]}, "PBEsol_on_a_finer_k-mesh": {"for_electrons": [0.8, 1.01], "for_holes": [3.09, 2.88]}, "r²SCAN+rVV10_with_spin": {"for_electrons": [0.97, 1.17], "for_holes": [3.48, 3.29]}}, "upward_field_in_the_film_MV_per_cm": {"r²SCAN+rVV10": 1.1, "PBEsol": 1.2, "LDA": 1.2, "RPBE": 1.2, "TASK": 1.4}, "r²SCAN+rVV10_in_the_middle": {"upward_polarisation_of_its_structure_at_no_field_uC_per_cm2": 56.5, "upward_displacement_field_uC_per_cm2": 57.0, "strain_across_the_film_percent": -0.5}, "r²SCAN+rVV10_cation_planes_from_the_bottom": {"height_A": [0.0, 2.5, 5.04, 7.58, 10.11, 12.63, 15.12, 17.52], "cations'_offset_above_their_layer's_anions_A": [null, 0.28, 0.3, 0.3, 0.31, 0.31, 0.3, 0.12], "that_offset_in_the_bulk_A": [0.29, 0.29, 0.29, 0.29, 0.29, 0.29, 0.29, 0.29], "states_at_the_Fermi_level_per_eV_and_cation": [0.24, 0.015, 0.0015, 0.00017, 0.0002, 0.0021, 0.039, 0.12], "cations'_mean_Bader_charge_e": [2.24, 2.67, 2.68, 2.68, 2.68, 2.68, 2.64, 2.49]}, "r²SCAN+rVV10_interfaces": {"bottom": {"outermost_cations_to_the_electrode's_first_plane_A": 2.81, "that_plane's_buckling_A": 0.16, "outermost_non-metals'_heights_beyond_those_cations_A": {"O": [1.47, 1.51, 1.56, 1.57, 1.65, 1.67]}, "contacts_from_the_film_to_the_electrode": [{"pair": "O–Ti", "per_nm2": 22.5, "shortest_and_mean_A": [2.08, 2.15]}, {"pair": "Zr–Ti", "per_nm2": 26.3, "shortest_and_mean_A": [2.95, 3.48]}], "Bader_charge_of_the_electrode's_nearer_half_e_per_nm2": 6.09, "outermost_non-metals'_mean_Bader_charges_e": {"O": -1.41}, "search": "PET-MAD relaxed 192 structures, and DFT tried 4. In J/m² over the chosen one they had 0.03, 0.00, 0.02, 0.06 in r²SCAN+rVV10, roughly, and -0.03, 0.00, 0.00, 0.08 on PET-MAD."}, "top": {"outermost_cations_to_the_electrode's_first_plane_A": 2.84, "that_plane's_buckling_A": 0.11, "outermost_non-metals'_heights_beyond_those_cations_A": {"O": [-0.5, -0.49, 1.38, 1.41, 1.46, 1.49, 1.51, 1.54, 1.57, 1.6, 1.72, 1.75]}, "contacts_from_the_film_to_the_electrode": [{"pair": "O–Ti", "per_nm2": 37.5, "shortest_and_mean_A": [2.07, 2.19]}, {"pair": "Zr–Ti", "per_nm2": 22.5, "shortest_and_mean_A": [3.02, 3.4]}], "the_film_is_reconstructed_here": "Its atoms under the outermost cations lie up to 1.1 Å from the bulk's sites.", "Bader_charge_of_the_electrode's_nearer_half_e_per_nm2": 10.04, "outermost_non-metals'_mean_Bader_charges_e": {"O": -1.38}, "search": "PET-MAD relaxed 192 structures, and DFT tried 4. In J/m² over the chosen one they had 0.00, 0.07, 0.03, 0.08 in r²SCAN+rVV10, roughly, and 0.00, 0.00, 0.05, 0.16 on PET-MAD."}}, "r²SCAN+rVV10_structure": {"formula": "O102Zr48Ti40N30", "cell_A": [[5.269, 0.0, 0.0], [0.0, 15.177, 0.0], [-1.48, -6.108, 30.214]], "only_these_atoms_are_printed": "those from 0.7 Å inside the outermost cations' planes to 3.7 Å outside", "atoms_x_y_z_A": "Ti 0.69 4.51 -2.90; Ti 3.32 3.02 -2.87; Ti 3.22 6.04 -2.84; Ti 3.31 12.16 -2.81; Ti 0.59 7.53 -2.80; Ti 0.70 10.53 -2.80; Ti 3.22 9.06 -2.78; Ti 0.58 1.53 -2.78; Ti 3.31 0.01 -2.74; Ti 0.66 13.65 -2.74; O 4.20 4.52 -1.67; O 1.54 3.08 -1.65; O 4.01 7.52 -1.57; O 1.47 6.02 -1.56; O 4.10 1.59 -1.51; O 1.42 8.95 -1.47; Zr 2.49 7.58 -0.04; Zr 5.13 15.10 -0.03; Zr 5.19 10.05 0.00; Zr 2.60 2.44 0.01; Zr 2.51 12.62 0.02; Zr 5.23 5.02 0.04; O 2.08 6.62 17.02; O 4.71 5.60 17.03; Zr 0.19 7.37 17.33; Zr 2.27 0.30 17.43; Zr 5.16 12.53 17.54; Zr 2.86 4.85 17.56; Zr 2.64 10.12 17.57; Zr 0.25 2.90 17.68; O 3.60 11.91 18.89; O 0.99 10.60 18.92; O 0.93 1.32 18.98; O 1.13 4.38 19.01; O 3.77 3.11 19.03; O 0.87 13.57 19.06; O 3.47 0.01 19.09; O 3.48 9.04 19.12; O 0.81 7.54 19.24; O 3.51 5.97 19.27; Ti 1.79 12.04 20.30; Ti 4.45 1.45 20.31; Ti 4.48 10.52 20.31; Ti 4.41 13.65 20.33; Ti 1.74 15.08 20.37; Ti 1.88 2.96 20.38; Ti 1.74 9.05 20.38; Ti 4.47 4.52 20.41; Ti 1.79 5.99 20.41; Ti 4.35 7.52 20.41"}}, "polarised_downwards": {"outcome": "It stays polar, with 82% of the bulk's polarisation across its middle.", "between_the_outermost_cation_planes_A": 17.65, "barriers_at_the_bottom_and_top_eV": {"HSE06's edges on r²SCAN+rVV10's line-up": {"for_electrons": [0.97, 1.72], "for_holes": [4.6, 3.85]}, "r²SCAN+rVV10": {"for_electrons": [0.56, 1.31], "for_holes": [3.87, 3.12]}, "PBEsol": {"for_electrons": [0.5, 1.13], "for_holes": [3.36, 2.74]}, "LDA": {"for_electrons": [0.49, 1.12], "for_holes": [3.34, 2.71]}, "RPBE": {"for_electrons": [0.51, 1.17], "for_holes": [3.46, 2.8]}, "TASK": {"for_electrons": [0.64, 1.58], "for_holes": [4.5, 3.56]}, "PBEsol_on_a_finer_k-mesh": {"for_electrons": [0.5, 1.12], "for_holes": [3.36, 2.75]}}, "upward_field_in_the_film_MV_per_cm": {"r²SCAN+rVV10": 4.3, "PBEsol": 3.5, "LDA": 3.6, "RPBE": 3.7, "TASK": 5.3}, "r²SCAN+rVV10_in_the_middle": {"upward_polarisation_of_its_structure_at_no_field_uC_per_cm2": -44.3, "upward_displacement_field_uC_per_cm2": -42.3, "strain_across_the_film_percent": 0.2}, "r²SCAN+rVV10_cation_planes_from_the_bottom": {"height_A": [0.0, 2.37, 4.94, 7.48, 10.03, 12.57, 15.13, 17.65], "cations'_offset_above_their_layer's_anions_A": [null, -0.24, -0.24, -0.25, -0.24, -0.24, -0.23, -0.27], "that_offset_in_the_bulk_A": [-0.29, -0.29, -0.29, -0.29, -0.29, -0.29, -0.29, -0.29], "states_at_the_Fermi_level_per_eV_and_cation": [0.23, 0.074, 0.007, 0.0005, 0.0001, 0.00012, 0.0015, 0.021], "nearest_phase_of_each_pair_of_neighbouring_layers": ["polar downwards, but distorted", "polar downwards", "polar downwards", "polar downwards", "polar downwards", "polar downwards", "polar downwards"], "cations'_mean_Bader_charge_e": [1.83, 2.63, 2.68, 2.68, 2.68, 2.68, 2.68, 2.67]}, "r²SCAN+rVV10_interfaces": {"bottom": {"outermost_cations_to_the_electrode's_first_plane_A": 2.66, "that_plane's_buckling_A": 0.17, "outermost_non-metals'_heights_beyond_those_cations_A": {"O": [1.29, 1.35, 1.36, 1.49, 1.51, 1.52]}, "contacts_from_the_film_to_the_electrode": [{"pair": "O–Ti", "per_nm2": 22.5, "shortest_and_mean_A": [2.06, 2.16]}, {"pair": "Zr–Ti", "per_nm2": 25.0, "shortest_and_mean_A": [2.88, 3.32]}], "the_film_is_reconstructed_here": "Its atoms under the outermost cations lie up to 0.7 Å from the bulk's sites.", "Bader_charge_of_the_electrode's_nearer_half_e_per_nm2": 6.0, "outermost_non-metals'_mean_Bader_charges_e": {"O": -1.42}, "search": "PET-MAD relaxed 192 structures, and DFT tried 4. In J/m² over the chosen one they had 0.04, 0.00, 0.00, 0.06 in r²SCAN+rVV10, roughly, and -0.00, 0.00, 0.04, 0.44 on PET-MAD."}, "top": {"outermost_cations_to_the_electrode's_first_plane_A": 2.9, "that_plane's_buckling_A": 0.21, "outermost_non-metals'_heights_beyond_those_cations_A": {"O": [1.2, 1.22, 1.25, 1.25, 1.62, 1.63, 1.66, 1.67, 1.77, 1.77, 1.83, 1.84]}, "contacts_from_the_film_to_the_electrode": [{"pair": "O–Ti", "per_nm2": 40.0, "shortest_and_mean_A": [1.9, 2.17]}, {"pair": "Zr–Ti", "per_nm2": 27.5, "shortest_and_mean_A": [3.11, 3.56]}], "Bader_charge_of_the_electrode's_nearer_half_e_per_nm2": 11.44, "outermost_non-metals'_mean_Bader_charges_e": {"O": -1.31}, "search": "PET-MAD relaxed 192 structures, and DFT tried 2. In J/m² over the chosen one they had 0.02, 0.00 in r²SCAN+rVV10, roughly, and -0.02, 0.00 on PET-MAD."}}, "r²SCAN+rVV10_structure": {"formula": "O102Zr48Ti40N30", "cell_A": [[5.269, 0.0, 0.0], [0.0, 15.177, 0.0], [0.828, 5.541, 30.331]], "only_these_atoms_are_printed": "those from 0.7 Å inside the outermost cations' planes to 3.7 Å outside", "atoms_x_y_z_A": "Ti 0.98 2.51 -2.75; Ti 3.73 10.17 -2.73; Ti 1.06 11.60 -2.69; Ti 3.67 1.03 -2.69; Ti 3.58 4.01 -2.66; Ti 0.95 5.55 -2.65; Ti 3.59 7.07 -2.64; Ti 0.97 8.60 -2.64; Ti 1.06 14.63 -2.59; Ti 3.59 13.20 -2.58; O 1.95 10.10 -1.52; O 4.48 2.56 -1.51; O 4.56 11.59 -1.49; O 1.83 3.82 -1.36; O 4.51 8.78 -1.35; O 1.95 13.13 -1.29; Zr 5.00 7.12 -0.12; Zr 2.35 5.46 -0.12; Zr 0.26 12.77 -0.03; Zr 2.78 15.01 0.00; Zr 0.38 2.82 0.12; Zr 3.05 9.77 0.16; Zr 0.15 0.09 17.63; Zr 2.79 2.32 17.63; Zr 2.74 12.54 17.65; Zr 0.24 10.20 17.66; Zr 0.11 5.06 17.66; Zr 2.87 7.41 17.67; O 1.12 11.82 18.85; O 3.74 5.78 18.87; O 4.35 1.36 18.89; O 1.72 1.06 18.90; O 3.14 13.73 19.27; O 0.52 3.87 19.28; O 3.74 11.08 19.31; O 1.10 6.54 19.31; O 0.26 14.19 19.42; O 2.91 3.41 19.42; O 0.84 9.41 19.48; O 3.47 8.21 19.49; Ti 1.95 4.93 20.41; Ti 4.55 12.69 20.43; Ti 1.81 11.05 20.53; Ti 4.45 6.57 20.54; Ti 1.87 2.05 20.58; Ti 4.47 3.47 20.59; Ti 4.50 0.41 20.59; Ti 1.83 14.16 20.59; Ti 4.41 9.62 20.62; Ti 1.76 8.01 20.62"}}, "notes_on_the_results": {"doubts": ["In the capacitor that it's compared with, in r²SCAN+rVV10 a band edge at a face is within 0.3 eV of the Fermi level or past it, so carriers may spill into the film and screen it more than they would with the true gap.", "In the capacitor that it's compared with, the top face's electron barrier hardly rises from PBEsol to r²SCAN+rVV10, though the gap does, so electrons in the film probably pin it, and its value with HSE06's edges may be too high."]}, "run_times": ["r²SCAN+rVV10 relaxation of the film's bulk crystal in VASP (12 atoms): 608 s on 32 vCPUs (AMD EPYC).", "r²SCAN+rVV10, PBEsol, LDA, RPBE, TASK band edges of the film's bulk crystal in VASP (12 atoms): 92 s on 32 vCPUs (AMD EPYC).", "HSE06 band edges of the film's bulk crystal in VASP (12 atoms): 2,387 s on 32 vCPUs (AMD EPYC).", "r²SCAN+rVV10 Berry phases and PBEsol optical permittivity of the film's bulk crystal in VASP (12 atoms): 736 s on 32 vCPUs (AMD EPYC).", "r²SCAN+rVV10 relaxation of an electrode's bulk crystal in VASP (8 atoms): 752 s on 16 vCPUs (AMD EPYC).", "r²SCAN+rVV10 relaxation and single points of a molecule in VASP (2 atoms): 313 s on 16 vCPUs (AMD EPYC).", "search for an interface's structure with the learned potential PET-MAD, 4 runs (142 to 148 atoms): 666 to 1,025 s each on 32 vCPUs (AMD EPYC, Intel Xeon).", "first relaxation of a capacitor with the learned potential PET-MAD, 16 runs (178 to 220 atoms): 14 to 41 s each on 8 vCPUs (AMD EPYC, Intel Xeon).", "r²SCAN+rVV10 relaxation of a capacitor in VASP, with steps from PET-MAD, 20 runs (178 to 220 atoms): 2,261 to 17,625 s each on 32 vCPUs (AMD EPYC, Intel Xeon).", "r²SCAN+rVV10 single point of a capacitor in VASP, with Bader charges by critic2, 3 runs (214 to 220 atoms): 1,315 to 2,762 s each on 32 vCPUs (Intel Xeon).", "PBEsol, LDA, RPBE single points of a capacitor in VASP, 3 runs (214 to 220 atoms): 2,541 to 3,349 s each on 32 vCPUs (AMD EPYC).", "PBEsol single point of a capacitor in VASP, 3 runs (214 to 220 atoms): 1,824 to 3,545 s each on 32 vCPUs (AMD EPYC, Intel Xeon).", "r²SCAN+rVV10 single point of a capacitor with spin in VASP, 3 runs (214 to 220 atoms): 4,681 to 6,488 s each on 32 vCPUs (AMD EPYC, Intel Xeon).", "TASK single point of a capacitor in VASP, 3 runs (214 to 220 atoms): 2,097 to 2,896 s each on 32 vCPUs (AMD EPYC).", "r²SCAN+rVV10 band edges and Berry phase of a crystal that repeats the film's middle in VASP, 3 runs (12 atoms): 77 to 106 s each on 32 vCPUs (AMD EPYC, Intel Xeon)."]}